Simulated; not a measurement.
{"molecule": "BCl(OEt)", "what": "The cross section and rate for the ionisation of chloro(ethoxo)boron by electrons, with its polarisability, in the gas", "formula": "C2H5BClO", "ligands": {"OEt": "ethoxo"}, "about": "Each species is calculated as one molecule in vacuum, in its lowest form found. Molecules are chosen to fill series, and some have never been made.", "series": ["The ions of MCl(OEt), in the gas", "The ions of B(OEt)X, in the gas", "The ions of BClX, in the gas", "The ions of BClₙ(OEt), in the gas", "The ions of BCl₂₋ₙ(OEt)ₙ, in the gas"], "method": {"structure": "The lowest form found of the neutral, a doublet, from starts that the learned potential OrbMol-v2 proposed. It was relaxed in ωB97X-D3(BJ), in PySCF.", "cross_section": "The binary-encounter-Bethe (BEB) model of Kim and Rudd (Phys. Rev. A 50, 3954), a formula with no fitted constant, on the binding and kinetic energies of Hartree–Fock orbitals from PySCF 2.15.1. Those are in def2-TZVP. The level with the largest share (97%) of the orbital that ωB97X-D3(BJ)'s ion lacks is moved to ωB97M-V's vertical ionisation energy, as is any that lies above that, and the others keep Hartree–Fock's energies, which are often too deep. The rates depend strongly on those levels, so they're rougher than the peak. It's the total over all the ions that a collision gives, but leaves out excitation followed by autoionisation. Orbitals of like energies are listed together. Atoms beyond Ne have that basis uncontracted, and SBKJC core potentials, after Huo and Kim (Chem. Phys. Lett. 319, 576). Ionisation from those cores is left out.", "on_G₀W₀'s_levels": "The same sum, on ωB97X-D3(BJ)'s orbitals in that basis, with their binding energies from PySCF's G₀W₀ (density-fitted, by analytic continuation), and with no level moved. Each estimates a band of the photoelectron spectrum, without spin–orbit coupling, though beyond about 20 eV a real band often breaks up into satellites. Levels that DFT puts deeper than 40 eV only keep DFT's energies, and are marked so. A level's make-up is Löwdin's, in the free atoms' orbitals. Each spin has levels of its own, which only roughly stand for the ion's multiplets.", "dipole_and_polarisability": "ωB97M-V without its VV10 term, in PySCF, with all electrons in x2c-TZVPPall and diffuse functions. The polarisability is the electronic part alone, from the dipole in small static fields."}, "checks_against_measurements": ["On 13 measured peak cross sections of main-group molecules (etchants, CO2 and halides of Si, Ga, Ge and Sn), BEB on Hartree–Fock's levels is off by a mean of 1.54 Å² (20.6%), and it misses the limits that were set beforehand (20% in values, 50% in their differences, and 85% of those with the right sign). Its mean signed error is -9.8%, and its largest is 3.71 Å². Its differences between related molecules are 38% off, and 10 of the 11 that are clearly not zero have the right sign. On those 13, BEB on G₀W₀'s levels is off by 22.7%, and misses the limits too. On 7 more (alcohols, oxides of nitrogen and C2H2), which are too few to judge, the two are off by 12.5% and 20.6%, or 16.1% and 19.5% with a rough value for SiMe4.", "The rates, and the cross sections away from the peak, aren't checked.", "On 240 measured photoelectron bands up to 20 eV, of 50 small closed-shell molecules with no metal (matched in order), G₀W₀ is off by a mean of 0.24 eV (1.6%) and at most 1.0 eV, which passes the limit of 3% that was set beforehand. On 58 measured first bands of closed shells, many with heavy atoms, G₀W₀ is off by a mean of 0.15 eV (1.3%) and at most 0.5 eV, which passes the limit of 3% that was set beforehand. Radicals' aren't checked.", "On 16 measured polarisabilities (of hydrides, halides, three metallocenes and OsO4), ωB97M-V is off by a mean of 0.31 Å³ (3.6%), which passes the limit of 6% that was set beforehand, as do its trends. It had no case like this one, so this counts as unchecked."], "vertical_ionisation_energy_eV": {"ωB97M-V": 8.08, "PBE0-D3(BJ)": 8.3, "r²SCAN-D4": 8.32, "B2GP-PLYP-D3(BJ)": 8.17, "CCSD(T)": 8.18}, "Hartree–Fock_orbitals_[binding_eV,kinetic_eV,electrons]": [[9.4, 30.5, 1, "moved to the ionisation energy"], [12.5, 34.0, 2], [12.6, 25.5, 1], [12.9, 28.6, 1], [13.7, 36.0, 4], [14.9, 31.7, 2], [15.7, 31.1, 1], [15.7, 37.7, 2], [16.5, 33.4, 1], [16.9, 40.0, 2], [18.3, 34.6, 2], [20.1, 44.5, 2], [23.8, 40.2, 2], [28.3, 39.2, 2], [30.1, 16.5, 2], [38.1, 70.8, 2], [209.0, 296.8, 2], [306.6, 435.9, 4], [560.3, 794.3, 2]], "BEB_cross_section_Å²": {"10 eV": 0.222, "12 eV": 0.44, "15 eV": 1.22, "20 eV": 3.52, "30 eV": 7.17, "50 eV": 10.4, "70 eV": 11.2, "100 eV": 11.0, "200 eV": 8.87, "500 eV": 5.25, "1000 eV": 3.19}, "its_peak": {"eV": 78, "Å²": 11.3}, "BEB_rate_coefficient_for_Maxwellian_electrons_m³_per_s": {"kT = 2 eV": {"value": 2.9e-16, "with_the_methods'_highest_and_lowest_ionisation_energies": [2.6e-16, 2.9e-16]}, "kT = 3 eV": {"value": 2.1e-15, "with_the_methods'_highest_and_lowest_ionisation_energies": [1.9e-15, 2.1e-15]}, "kT = 5 eV": {"value": 1.3e-14, "with_the_methods'_highest_and_lowest_ionisation_energies": [1.3e-14, 1.3e-14]}, "kT = 10 eV": {"value": 7.2e-14, "with_the_methods'_highest_and_lowest_ionisation_energies": [7.1e-14, 7.2e-14]}}, "on_G₀W₀'s_levels": {"G₀W₀_levels_[binding_eV,kinetic_eV,electrons,make-up]": [[8.5, 31.1, 1, "34% B 2p, 31% B 2s"], [11.8, 39.9, 2, "54% Cl 3p, 31% O 2p"], [12.0, 28.6, 1, "83% Cl 3p"], [12.3, 31.0, 1, "76% Cl 3p"], [12.8, 38.8, 1, "33% H 1s, 31% C 2p"], [13.0, 34.0, 2, "35% Cl 3p, 26% C 2p"], [13.0, 34.5, 1, "36% H 1s, 35% C 2p"], [14.2, 32.7, 2, "44% C 2p, 32% H 1s"], [14.7, 39.0, 2, "38% C 2p, 28% O 2p"], [14.9, 31.7, 1, "51% Cl 3p"], [15.3, 35.2, 1, "37% Cl 3p"], [15.7, 37.1, 2, "34% C 2p, 26% O 2p"], [17.0, 32.8, 2, "48% C 2p, 22% O 2p"], [18.4, 43.3, 2, "36% O 2p, 32% C 2p"], [21.5, 41.8, 2, "31% C 2s, 27% H 1s"], [25.0, 40.7, 2, "51% C 2s, 24% H 1s"], [25.7, 16.8, 2, "74% Cl 3s"], [32.5, 71.2, 2, "64% O 2s"], [188.4, 296.3, 2, "99% B 1s", "DFT's"], [280.6, 435.5, 4, "99% C 1s", "DFT's"], [524.1, 793.8, 2, "100% O 1s", "DFT's"]], "BEB_cross_section_Å²": {"10 eV": 0.158, "12 eV": 0.376, "15 eV": 1.44, "20 eV": 4.14, "30 eV": 8.17, "50 eV": 11.6, "70 eV": 12.4, "100 eV": 12.1, "200 eV": 9.66, "500 eV": 5.68, "1000 eV": 3.45}, "its_peak": {"eV": 76, "Å²": 12.4}, "BEB_rate_coefficient_for_Maxwellian_electrons_m³_per_s": {"kT = 2 eV": 2.8e-16, "kT = 3 eV": 2.2e-15, "kT = 5 eV": 1.5e-14, "kT = 10 eV": 8.1e-14}, "agreement": "Its first level, at 8.45 eV, is 5% above ωB97M-V's vertical ionisation energy. Its peak is 10% above that on Hartree–Fock's levels, and its rate at kT = 3 eV is 8% above theirs."}, "in_ωB97M-V": {"dipole_moment_D": 2.79, "mean_polarisability_Å³": 9.33}, "atoms_in_ωB97X-D3(BJ)_Å": "B 0.000 0.000 0.000; Cl -1.347 -0.951 0.593; C 0.850 2.085 -2.522; C 0.945 1.997 -1.014; O -0.152 1.219 -0.500; H 1.650 2.721 -2.909; H 0.946 1.094 -2.972; H -0.110 2.511 -2.821; H 1.887 1.542 -0.699; H 0.860 2.983 -0.554", "run_times": ["ωB97X-D3(BJ) relaxations of a neutral species, with its vibrations, and its single points in four functionals and with spin–orbit coupling, and its ions at that structure, its Hartree–Fock orbitals and its dipole in small fields, in PySCF (10 atoms): 645 s on 4 vCPUs (AMD EPYC).", "ωB97X-D3(BJ) single points of a neutral and its cation, with the neutral's Hartree–Fock orbitals and G0W0 levels, in PySCF (10 atoms): 77 s on 4 vCPUs (AMD EPYC)."]}